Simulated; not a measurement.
{"formula": "AgBi2IrO6", "space_group": "R3", "property": "band gap", "method": {"name": "HSE06, without phonons or spin–orbit coupling, but for the values that name the coupling", "program": "dft", "known_error": "We have no test on such crystals, and in our tests on nine compounds of Pd, Pt or Ir without moments, none an oxide, fluoride or chloride, HSE06 missed the measured gap by 0.3 eV on average, either way."}, "notes": ["In our tests on eight semiconductors of Ru or Ir, HSE06's gaps were 0.3 eV wider than measured on average, and r²SCAN's were the nearer in six.", "HSE06's band edges were sought on its k-mesh, at points where the ground state's bands lie at or near their edges, and where its own levels pointed to a narrower gap. So a place that symmetry doesn't fix is usually taken from those bands, and is only rough.", "The change that spin–orbit coupling makes to the gap is from HSE06 made self-consistent with it.", "Coordinates of k are in the reciprocal axes of the conventional cell.", "The remaining notes are on the crystal's structure and ground state.", "r²SCAN puts Cu's and Ag's filled d levels too high, so such a compound's gap is typically 0.8 to 1.5 eV too narrow, and can close."], "caution": "Some of these results are doubtful; see the notes after them.", "values": {"band_gap_eV": 0.11, "gap_type": "direct", "valence_top_at": "near k = (0.56, −0.16, 0.61)", "conduction_bottom_at": "near k = (0.56, −0.16, 0.61)", "least_direct_gap_eV": 0.11, "band_gap_with_spin_orbit_eV": 0.2, "least_direct_gap_with_spin_orbit_eV": 0.2}, "structure": {"cell": {"a": 5.768, "c": 14.811}, "sites": [["Ag", "3a", 0, 0, 0], ["Bi", "3a", 0, 0, 0.2277], ["Bi", "3a", 0, 0, 0.7474], ["Ir", "3a", 0, 0, 0.5387], ["O", "9b", 0.0539, 0.3522, 0.1368], ["O", "9b", 0.0704, 0.6734, 0.2898]], "relaxed_in": "r²SCAN", "starting_structure": "a calculated one from the Alexandria database"}, "ground_state": {"method": "r²SCAN", "program": "dft", "energy_above_hull_meV_per_atom": 74, "band_gap_eV": 0.0, "band_gap_with_spin_orbit_eV": 0.0, "magnetic_order": "none"}, "notes_on_the_results": {"notes": ["In so narrow a gap the coupling may have inverted the bands, which this calculation doesn't check."]}, "run_times": {"this_property": ["HSE06 single point with band energies, 3 runs (10 atoms, 5×5×5 k-mesh): from 43 s (bands at 15 k-points) to 65 s (bands at 9 k-points) on 16 vCPUs (AMD EPYC), summing to 2.7 min.", "HSE06 single point (10 atoms, 5×5×5 k-mesh): 48 s on 16 vCPUs (AMD EPYC).", "HSE06+SOC single point with band energies, 6 runs (10 atoms, 5×5×5 k-mesh): from 6.2 min (bands at 4 k-points) to 9.6 min (bands at 14 k-points) on 16 vCPUs (AMD EPYC), summing to 49 min.", "Together these used 14 vCPU-hours."]}}